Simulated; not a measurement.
{"formula": "BaRh4As2", "space_group": "P4_2/mnm", "property": "relaxed structure and formation energy", "method": {"name": "r²SCAN", "program": "dft", "known_error": "On compounds other than oxides and halides in our tests, it missed measured formation enthalpies by 0.06 eV per atom and volumes by 1.6% on average. Its competing phases and elements may have used any of our builds. Put on one zero, their energies agreed within 0.13 meV per atom in nine of ten, but about one magnetic run in fifty ended in another state."}, "notes": ["A learned potential took the relaxation's first steps, and DFT finished it. No distortion of lower symmetry was looked for, except any that an order of spins or orbitals brings, so the crystal may be unstable against one.", "The hull is built from a list of measured and predicted phases of these elements, in the same method. Most of those were relaxed by a learned potential and then loosely by DFT, which in a few left the potential's cell as it was.", "In our tests the cohesive energies of 22 transition metals missed by 0.4 eV per atom on average, and a compound carries its elements' errors in proportion.", "The states at the Fermi level are averaged over about 0.1 eV.", "The formation energy is relative to bcc Ba, fcc Rh and black As (not its usual form).", "Our list of phases has no other structure of this formula, so none was compared."], "values": {"formation_energy_eV_per_atom": -0.555, "energy_above_hull_meV_per_atom": 115, "cohesive_energy_eV_per_atom": 4.77, "band_gap_eV": 0.0, "states_at_fermi_level_per_eV_per_atom": 0.69, "unenhanced_sommerfeld_coefficient_mJ_per_K2_per_mol_of_atoms": 1.63, "density_g_per_cm3": 9.48, "volume_Å3_per_atom": 17.49, "magnetic_order": "none", "dimensions_of_bonding": 3, "is_polar": false, "nearest_neighbours_Å": {"Rh–As": 2.52, "Ba–As": 3.07}, "neighbours": {"Ba": "6 As (2 at 3.07 and 4 at 3.22 Å) [BaAs₆ octahedron, angles 73 to 107°]", "Rh": "3 As (2 at 2.52 and 1 at 2.63 Å) and 6 Rh (4 at 2.76, 1 at 2.81 and 1 at 2.99 Å)", "As": "6 Rh (4 at 2.52 and 2 at 2.63 Å) and 3 Ba (1 at 3.07 and 2 at 3.22 Å)"}, "shortest_distances_of_other_pairs_Å": {"Ba–Rh": 3.4, "Ba–Ba": 3.83}, "lowest_mixture_of_other_formulas": [{"formula": "BaRh2As2", "space_group": "I4/mmm", "share_of_atoms": 0.714, "formation_energy_eV_per_atom": -0.937, "structure_is_from": "the Materials Project"}, {"formula": "Rh", "share_of_atoms": 0.286}], "energy_above_that_mixture_meV_per_atom": 115}, "structure": {"cell": {"a": 8, "c": 3.826}, "sites": [["Ba", "2a", 0, 0, 0], ["Rh", "8i", 0.1568, 0.5787, 0], ["As", "4f", 0.2711, 0.2711, 0]], "relaxed_in": "r²SCAN", "before_relaxation": {"source": "a guess, made by putting other elements into a known structure and scaling its cell", "space_group": "P4_2/mnm", "cell": {"a": 7.996, "c": 3.929}, "sites": [["Ba", "2a", 0, 0, 0], ["Rh", "8i", 0.1617, 0.5774, 0], ["As", "4f", 0.2707, 0.2707, 0]]}}, "notes_on_the_results": {"notes": ["Through its 6 As, Ba shares edges with 2 Ba and 12 Rh, and corners with 8 Ba (Ba–As–Ba 144°) and 12 Rh. Through its 3 As, Rh shares edges with 3 Ba and 1 Rh, and corners with 3 Ba and 13 Rh (Rh–As–Rh 65 to 149°).", "No lower state came from starting with parallel or opposed spins."]}, "run_times": {"relaxation_and_ground_state": ["The learned potential PET-MAD, first guess at the structure, which DFT may not use (14 atoms): 24 s on 4 vCPUs (AMD EPYC).", "r²SCAN single point, 7 runs (14 atoms): from 21 s (160 k-points, light settings) to 48 s (160 k-points, spin-polarised, light settings) on 4 vCPUs (Intel Xeon), summing to 4.2 min.", "r²SCAN single point, 5 runs (spin-polarised, light settings): from 6 s (14 atoms, 160 k-points) to 31 s (28 atoms, 96 k-points) on 16 vCPUs, summing to 79 s.", "r²SCAN relaxation (14 atoms, 160 k-points, 6 steps): 6 s on 16 vCPUs (AMD EPYC).", "r²SCAN single point with band energies (14 atoms, 180 k-points, bands at 118 k-points): 22 s on 16 vCPUs (Intel Xeon).", "Together these used 47 vCPU-minutes."]}}